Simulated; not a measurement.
{"formula": "K(HF)(H2PO4)", "space_group": "P2_1/c", "property": "Seebeck coefficient against doping and temperature", "of": {"carriers": "electrons"}, "method": {"name": "Boltzmann equation at a constant relaxation time, on HSE06's bands with spin–orbit coupling, as our own script fitted them to its levels and r²SCAN's", "program": "The DFT code and BoltzTraP2 26.3.1", "known_error": "In our only tests with gaps over 1 eV in r²SCAN, on three oxides and TiCoSb, whose gaps reach 2.2 eV, it fell short of all 14 measured coefficients, typically by a third. Our checks add no k-points between the lines that a note describes, so a value can occasionally be off by several times what they show, above all where many bands cross near an edge, as in a supercell."}, "notes": ["Each mass is that of one parabolic band with as many electrons and the same conductivity or Seebeck coefficient.", "The values without an axis are for grains of all orientations side by side. In so low a symmetry the axes are the conductivity's principal ones, which are found anew at each doping and temperature.", "While one sign of carrier conducts, the coefficient depends on how the relaxation time changes with energy, and not on its length. The second set of values has scattering in proportion to the density of states, which in doped crystals missed measurements by more, nearly always falling short, and sometimes had the wrong sign.", "The highest power factor is sought among the dopings of 10¹⁷ to 10²¹ per cm³ that give the coefficient the carriers' own sign, and leave the Fermi level within 0.5 eV of the gap.", "Doping only moves the Fermi level in the static crystal's bands, which is crude at 10²¹ per cm³. Phonon drag and polarons are left out, and whether the crystal can be so doped or so heated isn't calculated.", "The remaining notes are on the crystal's structure and ground state.", "The gap in r²SCAN is typically 20 to 30% too narrow, by our tests."], "caution": "Some of these results are doubtful; see the notes after them.", "structure": {"cell": {"a": 6.166, "b": 12.117, "c": 6.985, "beta": 115.51}, "sites": [["K", "4e", 0.1417, 0.1326, 0.386], ["H", "4e", 0.0264, 0.6139, 0.7045], ["H", "4e", 0.4558, 0.7075, 0.2823], ["H", "4e", 0.4711, 0.5192, 0.3106], ["P", "4e", 0.3496, 0.6407, 0.5927], ["O", "4e", 0.0995, 0.6671, 0.5687], ["O", "4e", 0.3667, 0.6208, 0.3856], ["O", "4e", 0.4456, 0.5366, 0.7411], ["O", "4e", 0.475, 0.2386, 0.7889], ["F", "4e", 0.0262, 0.0752, 0.6934]], "relaxed_in": "r²SCAN", "starting_structure": "a measured one from the Crystallography Open Database"}, "values": {"net_doping_per_cm3": [1e+18, 1e+19, 1e+20, 1e+21], "seebeck_coefficient_microvolt_per_K": {"300 K": [-414, -222, -73, null], "600 K": [-504, -308, -132, null], "900 K": [-558, -360, -175, null]}, "seebeck_coefficient_with_scattering_by_density_of_states_microvolt_per_K": {"300 K": [-370, -182, -50, null], "600 K": [-458, -264, -96, null], "900 K": [-510, -314, -134, null]}, "seebeck_coefficient_by_axis_microvolt_per_K": {"best conducting": {"300 K": [-413, -222, -73, null], "600 K": [-505, -309, -132, null], "900 K": [-559, -362, -177, null]}, "second": {"300 K": [-414, -222, -73, null], "600 K": [-504, -308, -131, null], "900 K": [-557, -360, -174, null]}, "third": {"300 K": [-414, -222, -73, null], "600 K": [-504, -308, -131, null], "900 K": [-556, -359, -174, null]}}, "conductivity_over_relaxation_time_1e18_per_ohm_m_s": {"300 K": [0.052, 0.52, 5.1, null], "600 K": [0.051, 0.51, 5.0, null], "900 K": [0.05, 0.5, 5.0, null]}, "conductivity_over_relaxation_time_by_axis_1e18_per_ohm_m_s": {"best conducting": {"300 K": [0.053, 0.53, 5.3, null], "600 K": [0.053, 0.53, 5.2, null], "900 K": [0.052, 0.52, 5.2, null]}, "second": {"300 K": [0.053, 0.53, 5.1, null], "600 K": [0.052, 0.52, 5.1, null], "900 K": [0.051, 0.51, 5.0, null]}, "third": {"300 K": [0.049, 0.49, 4.8, null], "600 K": [0.048, 0.48, 4.8, null], "900 K": [0.048, 0.48, 4.7, null]}}, "fermi_level_above_the_conduction_band_bottom_eV": {"300 K": [-0.06, 0.01, 0.14, null], "600 K": [-0.17, -0.05, 0.12, null], "900 K": [-0.31, -0.12, 0.1, null]}, "conductivity_mass_in_electron_masses": {"300 K": [0.54, 0.55, 0.55, null], "600 K": [0.55, 0.55, 0.56, null], "900 K": [0.56, 0.56, 0.57, null]}, "seebeck_mass_in_electron_masses": {"300 K": [0.54, 0.54, 0.54, null], "600 K": [0.54, 0.54, 0.55, null], "900 K": [0.55, 0.55, 0.55, null]}, "highest_power_factor_over_relaxation_time_1e10_W_per_m_K2_s": {"300 K": 3.1, "600 K": 8.7, "900 K": 16}, "doping_at_that_power_factor_per_cm3": {"300 K": 4e+19, "600 K": 1e+20, "900 K": 2e+20}, "seebeck_coefficient_at_that_power_factor_microvolt_per_K": {"300 K": -126, "600 K": -129, "900 K": -130}, "gap_of_these_bands_eV": 7.71}, "ground_state": {"method": "r²SCAN", "program": "dft", "energy_above_hull_meV_per_atom": 0, "magnetic_order": "none"}, "notes_on_the_results": {"notes": ["The bands are r²SCAN's, corrected by a fit to HSE06's own levels at 36 k-points. Near the edges the fit misses a point that is left out of it by about 2 meV, on average.", "The bands have a gap of 7.71 eV, against a gap of 6.54 eV in r²SCAN with spin–orbit coupling.", "The sums count the calculated bands' states within 1.2 eV of the band edges, with BoltzTraP2's limit on the Fermi function's argument (fd._FD_XMAX) set to 60. For the second set, our script finds the mean squared velocity at each energy in bins of 0.005 meV, on up to eight randomly shifted k-meshes.", "BoltzTraP2 interpolated the bands from 301 k-points that symmetry leaves distinct, and misses further points near the edges by about 1 meV. The crystal's lattice planes lie up to 12.1 Å apart, so each k-point near a band edge was put on a line of 12 across the zone, at right angles to those planes. As a check, the sums were repeated with lines of half as many, and with a Fourier series that is smoother from one line to the next, each time with other random shifts. That changes the given tables of Seebeck coefficients and conductivities by 4% or less, with a coefficient's size taken as at least 86 μV/K and at most 500.", "A null Seebeck coefficient at one doping is where the Fermi level would lie over 0.5 eV beyond the gap, which wasn't calculated."]}, "run_times": {"this_property": ["r²SCAN+SOC single point with band energies, 4 runs (40 atoms, 20 k-points): from 26 s (bands at 6 k-points) to 2.4 min (bands at 65 k-points) on 16 vCPUs (Intel Xeon), summing to 5.0 min.", "Gaussian-process model of a hybrid's correction to the bands, 3 runs: 1 to 2 s each on 4 vCPUs (AMD EPYC), summing to 4 s.", "HSE06+SOC single point with band energies, 4 runs (40 atoms, 10 k-points, light settings): from 1.8 min to 2.1 min (both of those: bands at 9 k-points) on 32 vCPUs (Intel Xeon), summing to 7.9 min.", "r²SCAN+SOC single point with band energies, 3 runs (40 atoms, 20 k-points): from 2.6 min (bands at 69 k-points) to 3.1 min (bands at 70 k-points) on 16 vCPUs (Intel Xeon), summing to 8.8 min.", "BoltzTraP2, band interpolation and Boltzmann transport, 3 runs (40 atoms, 14 bands): from 22 s to 25 s (both of those: 301 irreducible k-points) on 4 vCPUs (AMD EPYC), summing to 70 s.", "Together these used 7.9 vCPU-hours."]}}